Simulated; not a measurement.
{"material": "YAs on Si(110)", "family": "metallic compounds on silicon and germanium", "design": {"semiconductor": "Si", "face": "(110)", "contact": "YAs"}, "name": "YAs on Si(110)", "semiconductor": "Si", "semiconductor_face": "(110)", "contact": "YAs", "contact_structure": "rock salt", "contact_space_group": "Fm-3m", "spin": "none, so any magnetic order is left out", "terminating_element": null, "segregated_element": null, "method": "Periodic cells of alternating semiconductor and contact, each with two interfaces and its own orientation of the contact, which takes the strain. The learned potential PET-MAD chose each cell's endings and arrangement. Our DFT code then relaxed all but the semiconductor's middle in r²SCAN (PAW, 480 eV). A barrier joins r²SCAN's Fermi level to the bulk's HSE06 band edges through the electrostatic potential in that middle, with spin–orbit coupling in the valence edge. It and the interface energy are means of the cell's two interfaces. The interface energy is against the bulk semiconductor and the strained contact, whose strain energy is the learned potential's, at the chemical potentials given, which are in the middle of any range that is left free, and against the pure element for any added atoms. That with no reservoir has each cell at the potentials that favour it least, of those that the two crystals allow. A relaxation has settled once its forces are under 0.12 eV/Å and the next step promises under 0.03 eV, or once they are under 0.35 eV/Å and two steps have gained under 0.03 eV.", "check_against_measurements": {"summary": "This method failed its comparison with measurements on such contacts. Against published barriers of 12 compound contacts on Si and Ge, half of them sputtered nitrides and most with one reading, it was 0.30 eV off (root mean square). The difference between two contacts was 0.36 eV off, which is worse than the 0.26 eV of predicting none, and had the right sign in only 7 of 18 pairs that differ by 0.2 eV or more. Three of the nitrides, including the worst miss, had an amorphous layer at the interface, which the calculation lacks, but it fails without them too. SiGe and interface energies are unchecked. So these values are this method's, and aren't known to be a real contact's.", "properties": {}}, "notes": ["arsenic's chemical potential is against its layers as r²SCAN relaxed them, which lie much further apart than in grey arsenic", "every interface is clean and at 0 K; the search lets the outer 3 to 4 Å of each crystal mix, which for a reactive metal can take up most or all of the contact, as that may be only 11 Å thick", "the search is short and can miss the lowest arrangement, and the barriers have no image lowering or band bending", "the k-mesh is shifted to leave out the zone's centre, so states at a band's very edge aren't sampled; a negative barrier means that the Fermi level lies in the band, and its size is rough", "VASP supplied the band edges' small steps from the k-mesh to the true extrema, and the spin–orbit shift"], "electron_barrier_eV": 0.45, "hole_barrier_eV": 0.67, "hse06_band_gap_eV": 1.12, "interface_energy_J_per_m2": 1.22, "interface_energy_with_no_reservoir_J_per_m2": 1.99, "values_are": "means over the cells", "cells_without_a_result": 0, "barrier_standard_error_eV": 0.1, "barrier_standard_error_is": "from the 0.14 eV by which such a contact's cells usually scatter", "chemical_potentials_against_the_elements_eV": {"Si": 0.0, "Y": -1.83, "As": -1.83}, "cells": [{"contact_face": "(100)", "contact_strains_percent": [4.4, -1.6], "area_angstrom2": 104.6, "formula": "As30Si127Y31", "electron_barrier_eV": 0.38, "hole_barrier_eV": 0.74, "interface_energy_J_per_m2": 1.45, "k_mesh": [4, 2, 1], "largest_force_eV_per_angstrom": 0.044, "relaxation_settled": true, "thickest_mixed_layer_angstrom": 0.4, "contact_atoms": 61, "contact_atoms_over_3.6_angstrom_from_the_semiconductors": 37, "structure_from_the_learned_potential": {"lattice_angstrom": [[-7.693, 5.44, 0.0], [-3.846, -10.879, 0.0], [-0.101, -3.2, 39.277]], "species": ["Y", "Y", "Y", "As", "As", "Y", "As", "As", "Y", "As", "Y", "As", "As", "As", "As", "Y", "Y", "Y", "Y", "Y", "Y", "As", "As", "As", "Si", "Y", "Si", "Si", "Si", "Si", "Si", "Si", "Si", "Si", "Si", "Si", "Si", "Si", "Si", "Si", "Si", "Si", "Si", "Si", "Si", "Si", "Si", "Si", "Si", "Si", "Si", "Si", "Si", "Si", "Si", "Si", "Si", "Si", "Si", "Si", "Si", "Si", "Si", "Si", "Si", "Si", "Si", "Si", "Si", "Si", "Si", "Si", "Si", "Si", "Si", "Si", "Si", "Si", "Si", "Si", "Si", "Si", "Si", "Si", "Si", "Si", "Si", "Si", "Si", "Si", "Si", "Si", "Si", "Si", "Si", "Si", "Si", "Si", "Si", "Si", "Si", "Si", "Si", "Si", "Si", "Si", "Si", "Si", "Si", "Si", "Si", "Si", "Si", "Si", "Si", "Si", "Si", "Si", "Si", "Si", "Si", "Si", "Si", "Si", "Si", "Si", "Si", "Si", "Si", "Si", "Si", "Si", "Si", "Si", "Si", "Si", "Si", "Si", "Si", "Si", "Si", "Si", "Si", "Si", "Si", "Si", "Si", "Si", "Si", "Si", "Si", "Si", "Y", "As", "As", "As", "As", "Y", "Y", "As", "Y", "As", "Y", "Y", "As", "As", "As", "Y", "Y", "Y", "Y", "Y", "Y", "As", "As", "As", "Y", "Y", "Y", "Y", "Y", "Y", "As", "As", "As", "As", "As", "As"], "cartesian_positions_angstrom": [[-7.625, 1.302, -17.449], [-1.871, -0.513, -17.421], [-7.661, -7.777, -17.4], [-4.714, -8.675, -17.357], [-4.769, 0.348, -17.338], [-3.787, -5.977, -17.342], [-2.838, -3.26, -17.326], [-8.598, -1.439, -17.303], [-9.551, -4.141, -17.316], [-6.671, 4.041, -17.299], [-5.707, -2.375, -17.294], [-6.677, -5.063, -17.234], [-7.631, 1.306, -14.7], [-7.603, -7.859, -14.63], [-1.864, -0.523, -14.631], [-4.83, -8.66, -14.538], [-4.742, 0.4, -14.462], [-2.789, -3.259, -14.446], [-8.541, -1.405, -14.425], [-6.755, -5.182, -14.296], [-6.527, 3.974, -14.328], [-5.676, -2.458, -14.241], [-3.806, -5.973, -14.012], [-9.6, -4.086, -13.945], [-2.012, 0.239, -12.42], [-7.699, 1.353, -12.007], [-3.808, -6.988, -11.769], [-5.75, -2.408, -11.762], [-9.61, -2.945, -11.707], [-7.49, -6.642, -11.715], [-5.455, 2.771, -11.645], [-5.787, -8.314, -11.53], [-7.826, -1.415, -11.522], [-2.214, -2.663, -11.473], [-7.975, 4.258, -11.509], [-3.85, -1.008, -11.421], [-5.7, -4.034, -9.856], [-3.869, -5.533, -9.802], [-7.596, -5.447, -9.683], [-9.578, -4.178, -9.688], [-2.001, -4.114, -9.606], [-5.783, 1.473, -9.609], [-7.727, -0.04, -9.546], [-7.691, 5.422, -9.517], [-5.715, -9.479, -9.488], [-3.853, 0.136, -9.433], [-5.727, -2.756, -7.802], [-9.616, -2.739, -7.779], [-3.837, -6.786, -7.768], [-7.675, -6.743, -7.702], [-1.941, -2.735, -7.679], [-5.771, 2.773, -7.658], [-3.849, -1.357, -7.641], [-7.669, -1.41, -7.663], [-7.71, 4.066, -7.63], [-5.764, -8.101, -7.625], [-5.757, -4.075, -5.812], [-5.761, 1.363, -5.769], [-1.92, -4.092, -5.763], [-5.769, -9.513, -5.751], [-9.619, -4.062, -5.797], [-3.846, 0.006, -5.74], [-7.693, -5.416, -5.766], [-0.004, 0.015, -5.746], [-3.836, -5.448, -5.802], [-7.682, -0.005, -5.765], [-3.846, -1.36, -3.846], [-7.693, -6.8, -3.846], [-7.693, 4.08, -3.846], [-3.846, -6.8, -3.846], [-7.693, -1.36, -3.846], [-5.77, -8.159, -3.846], [-5.77, -2.72, -3.846], [-9.616, -2.72, -3.846], [-1.923, -2.72, -3.846], [-5.77, 2.72, -3.846], [-5.77, -9.519, -1.923], [-5.77, -4.08, -1.923], [-9.616, -4.08, -1.923], [-1.923, -4.08, -1.923], [-5.77, 1.36, -1.923], [-3.846, -5.44, -1.923], [-3.846, 0.0, -1.923], [-7.693, 0.0, -1.923], [0.0, 0.0, -1.923], [-7.693, -5.44, -1.923], [-3.846, -6.8, 0.0], [-3.846, -1.36, 0.0], [-7.693, -1.36, 0.0], [-7.693, 4.08, 0.0], [-7.693, -6.8, 0.0], [-1.923, -2.72, 0.0], [-5.77, -8.159, 0.0], [-5.77, 2.72, 0.0], [-9.616, -2.72, 0.0], [-5.77, -2.72, 0.0], [-1.923, -4.08, 1.923], [-5.77, -9.519, 1.923], [-5.77, 1.36, 1.923], [-9.616, -4.08, 1.923], [-5.77, -4.08, 1.923], [0.0, 0.0, 1.923], [-3.846, -5.44, 1.923], [-7.693, -5.44, 1.923], [-7.693, 0.0, 1.923], [-3.846, 0.0, 1.923], [-7.693, 4.08, 3.846], [-3.846, -6.8, 3.846], [-7.693, -6.8, 3.846], [-7.693, -1.36, 3.846], [-3.846, -1.36, 3.846], [-9.616, -2.72, 3.846], [-1.923, -2.72, 3.846], [-5.77, -2.72, 3.846], [-5.77, 2.72, 3.846], [-5.77, -8.159, 3.846], [-9.664, -4.061, 5.815], [-1.934, -4.106, 5.716], [-5.761, -4.087, 5.776], [-5.758, 1.341, 5.751], [-5.746, -9.514, 5.787], [-7.692, 0.019, 5.72], [-0.009, -0.036, 5.867], [-3.822, 0.005, 5.746], [-7.732, -5.398, 5.726], [-3.848, -5.457, 5.802], [-7.69, -1.385, 7.573], [-5.764, -8.055, 7.641], [-7.75, -6.789, 7.593], [-3.791, -1.355, 7.654], [-5.741, -2.693, 7.681], [-1.935, -2.829, 7.654], [-9.654, -2.676, 7.751], [-5.789, 2.632, 7.71], [-7.718, 3.955, 7.82], [-3.872, -6.672, 7.852], [-7.643, -5.403, 9.468], [-3.748, 0.106, 9.511], [-1.989, -4.285, 9.52], [-7.726, -0.24, 9.595], [-5.83, 1.162, 9.616], [-6.012, -9.012, 9.748], [-5.854, -3.896, 9.708], [-9.36, -3.76, 9.86], [-3.95, -5.496, 10.015], [-7.587, 4.27, 10.231], [-3.88, -9.732, 10.753], [-7.252, -7.222, 10.858], [-7.575, -2.352, 10.788], [-5.678, 3.061, 10.999], [-1.734, -2.57, 11.06], [-3.744, -1.385, 11.251], [-3.114, -6.327, 13.03], [-3.851, -9.126, 13.089], [-7.798, -1.897, 13.124], [-1.881, -3.718, 13.202], [-3.887, -0.06, 13.271], [-8.618, -4.676, 13.296], [-6.737, 0.818, 13.287], [-5.852, -5.514, 13.339], [-4.967, -2.878, 13.312], [-5.91, 3.532, 13.338], [-1.07, -0.929, 13.379], [-6.748, -8.225, 13.415], [-2.915, -6.438, 16.018], [-8.725, -4.632, 16.122], [-6.778, 0.796, 16.113], [-3.873, -9.15, 16.166], [-7.752, -1.919, 16.117], [-1.972, -3.708, 16.124], [-5.794, -5.541, 16.185], [-3.887, -0.124, 16.173], [-5.812, 3.506, 16.21], [-4.86, -2.81, 16.161], [-0.994, -0.986, 16.184], [-6.773, -8.263, 16.229], [-2.937, -6.441, 19.009], [-8.686, -4.638, 19.052], [-6.772, -8.261, 19.107], [-1.001, -1.003, 19.051], [-6.77, 0.808, 19.049], [-4.856, -2.829, 19.046], [-5.805, 3.527, 19.082], [-3.89, -0.103, 19.024], [-1.965, -3.726, 18.996], [-7.748, -1.909, 18.971], [-5.815, -5.547, 19.087], [-3.882, -9.159, 19.057]]}, "structure_relaxed_in_r2scan": {"lattice_angstrom": [[-7.693, 5.44, 0.0], [-3.846, -10.879, 0.0], [-0.081, -3.218, 39.235]], "species": ["Y", "Y", "Y", "As", "As", "Y", "As", "As", "Y", "As", "Y", "As", "As", "As", "As", "Y", "Y", "Y", "Y", "Y", "Y", "As", "As", "As", "Si", "Y", "Si", "Si", "Si", "Si", "Si", "Si", "Si", "Si", "Si", "Si", "Si", "Si", "Si", "Si", "Si", "Si", "Si", "Si", "Si", "Si", "Si", "Si", "Si", "Si", "Si", "Si", "Si", "Si", "Si", "Si", "Si", "Si", "Si", "Si", "Si", "Si", "Si", "Si", "Si", "Si", "Si", "Si", "Si", "Si", "Si", "Si", "Si", "Si", "Si", "Si", "Si", "Si", "Si", "Si", "Si", "Si", "Si", "Si", "Si", "Si", "Si", "Si", "Si", "Si", "Si", "Si", "Si", "Si", "Si", "Si", "Si", "Si", "Si", "Si", "Si", "Si", "Si", "Si", "Si", "Si", "Si", "Si", "Si", "Si", "Si", "Si", "Si", "Si", "Si", "Si", "Si", "Si", "Si", "Si", "Si", "Si", "Si", "Si", "Si", "Si", "Si", "Si", "Si", "Si", "Si", "Si", "Si", "Si", "Si", "Si", "Si", "Si", "Si", "Si", "Si", "Si", "Si", "Si", "Si", "Si", "Si", "Si", "Si", "Si", "Si", "Si", "Y", "As", "As", "As", "As", "Y", "Y", "As", "Y", "As", "Y", "Y", "As", "As", "As", "Y", "Y", "Y", "Y", "Y", "Y", "As", "As", "As", "Y", "Y", "Y", "Y", "Y", "Y", "As", "As", "As", "As", "As", "As"], "cartesian_positions_angstrom": [[-7.639, 1.32, -17.388], [-1.88, -0.495, -17.388], [-7.691, -7.754, -17.329], [-4.722, -8.657, -17.303], [-4.791, 0.371, -17.276], [-3.793, -5.956, -17.318], [-2.86, -3.239, -17.274], [-8.616, -1.421, -17.257], [-9.562, -4.124, -17.286], [-6.683, 4.065, -17.235], [-5.723, -2.342, -17.27], [-6.691, -5.038, -17.178], [-7.652, 1.332, -14.627], [-7.591, -7.832, -14.553], [-1.886, -0.494, -14.592], [-4.836, -8.65, -14.507], [-4.769, 0.448, -14.349], [-2.787, -3.248, -14.41], [-8.557, -1.364, -14.386], [-6.735, -5.148, -14.252], [-6.532, 4.011, -14.189], [-5.68, -2.429, -14.173], [-3.815, -5.964, -13.984], [-9.58, -4.057, -13.908], [-2.112, 0.246, -12.377], [-7.682, 1.441, -11.944], [-3.811, -6.994, -11.754], [-5.817, -2.38, -11.703], [-9.61, -2.934, -11.684], [-7.525, -6.686, -11.74], [-5.176, 2.394, -11.832], [-5.809, -8.306, -11.522], [-7.872, -1.361, -11.5], [-2.247, -2.625, -11.471], [-8.015, 4.335, -11.616], [-3.912, -1.016, -11.388], [-5.737, -4.054, -9.86], [-3.868, -5.515, -9.797], [-7.626, -5.491, -9.699], [-9.59, -4.196, -9.681], [-1.999, -4.092, -9.612], [-5.727, 1.445, -9.642], [-7.714, -0.023, -9.524], [-7.707, 5.408, -9.568], [-5.723, -9.48, -9.478], [-3.84, 0.1, -9.388], [-5.738, -2.766, -7.805], [-9.615, -2.742, -7.786], [-3.834, -6.786, -7.768], [-7.68, -6.753, -7.7], [-1.93, -2.754, -7.669], [-5.77, 2.764, -7.697], [-3.841, -1.393, -7.618], [-7.671, -1.412, -7.663], [-7.71, 4.066, -7.663], [-5.763, -8.1, -7.619], [-5.763, -4.081, -5.813], [-5.759, 1.372, -5.785], [-1.912, -4.1, -5.756], [-5.767, -9.52, -5.751], [-9.621, -4.064, -5.802], [-3.848, 0.003, -5.74], [-7.697, -5.426, -5.77], [-0.001, 0.004, -5.762], [-3.835, -5.447, -5.803], [-7.672, -0.009, -5.765], [-3.846, -1.36, -3.846], [-7.693, -6.8, -3.846], [-7.693, 4.08, -3.846], [-3.846, -6.8, -3.846], [-7.693, -1.36, -3.846], [-5.77, -8.159, -3.846], [-5.77, -2.72, -3.846], [-9.616, -2.72, -3.846], [-1.923, -2.72, -3.846], [-5.77, 2.72, -3.846], [-5.77, -9.519, -1.923], [-5.77, -4.08, -1.923], [-9.616, -4.08, -1.923], [-1.923, -4.08, -1.923], [-5.77, 1.36, -1.923], [-3.846, -5.44, -1.923], [-3.846, 0.0, -1.923], [-7.693, 0.0, -1.923], [0.0, 0.0, -1.923], [-7.693, -5.44, -1.923], [-3.846, -6.8, 0.0], [-3.846, -1.36, 0.0], [-7.693, -1.36, 0.0], [-7.693, 4.08, 0.0], [-7.693, -6.8, 0.0], [-1.923, -2.72, 0.0], [-5.77, -8.159, 0.0], [-5.77, 2.72, 0.0], [-9.616, -2.72, 0.0], [-5.77, -2.72, 0.0], [-1.923, -4.08, 1.923], [-5.77, -9.519, 1.923], [-5.77, 1.36, 1.923], [-9.616, -4.08, 1.923], [-5.77, -4.08, 1.923], [0.0, 0.0, 1.923], [-3.846, -5.44, 1.923], [-7.693, -5.44, 1.923], [-7.693, 0.0, 1.923], [-3.846, 0.0, 1.923], [-7.693, 4.08, 3.846], [-3.846, -6.8, 3.846], [-7.693, -6.8, 3.846], [-7.693, -1.36, 3.846], [-3.846, -1.36, 3.846], [-9.616, -2.72, 3.846], [-1.923, -2.72, 3.846], [-5.77, -2.72, 3.846], [-5.77, 2.72, 3.846], [-5.77, -8.159, 3.846], [-9.661, -4.056, 5.812], [-1.945, -4.102, 5.715], [-5.76, -4.087, 5.777], [-5.758, 1.336, 5.749], [-5.745, -9.51, 5.779], [-7.7, 0.023, 5.715], [-0.005, -0.028, 5.857], [-3.818, 0.003, 5.752], [-7.728, -5.402, 5.73], [-3.851, -5.464, 5.805], [-7.696, -1.372, 7.569], [-5.754, -8.059, 7.627], [-7.747, -6.8, 7.593], [-3.808, -1.36, 7.658], [-5.759, -2.697, 7.684], [-1.941, -2.818, 7.648], [-9.655, -2.662, 7.74], [-5.793, 2.639, 7.699], [-7.726, 3.968, 7.803], [-3.875, -6.654, 7.864], [-7.649, -5.436, 9.491], [-3.756, 0.092, 9.52], [-1.999, -4.265, 9.518], [-7.732, -0.218, 9.59], [-5.824, 1.184, 9.618], [-6.0, -9.04, 9.723], [-5.877, -3.902, 9.711], [-9.356, -3.773, 9.85], [-3.959, -5.474, 10.024], [-7.583, 4.27, 10.217], [-3.88, -9.728, 10.756], [-7.229, -7.28, 10.858], [-7.575, -2.34, 10.788], [-5.66, 3.095, 10.992], [-1.724, -2.557, 11.07], [-3.743, -1.388, 11.27], [-3.086, -6.343, 13.114], [-3.849, -9.121, 13.095], [-7.772, -1.9, 13.135], [-1.866, -3.723, 13.199], [-3.858, -0.048, 13.271], [-8.606, -4.669, 13.315], [-6.746, 0.818, 13.321], [-5.818, -5.494, 13.339], [-4.947, -2.866, 13.375], [-5.897, 3.542, 13.33], [-1.04, -0.915, 13.396], [-6.724, -8.2, 13.449], [-2.912, -6.447, 16.042], [-8.714, -4.644, 16.125], [-6.77, 0.787, 16.126], [-3.866, -9.162, 16.212], [-7.757, -1.923, 16.164], [-1.957, -3.71, 16.158], [-5.791, -5.553, 16.209], [-3.876, -0.133, 16.204], [-5.791, 3.496, 16.243], [-4.858, -2.814, 16.191], [-0.985, -0.996, 16.183], [-6.769, -8.27, 16.247], [-2.926, -6.441, 19.019], [-8.685, -4.635, 19.061], [-6.765, -8.266, 19.119], [-0.996, -1.006, 19.056], [-6.77, 0.808, 19.075], [-4.852, -2.827, 19.075], [-5.797, 3.525, 19.096], [-3.878, -0.106, 19.05], [-1.956, -3.731, 19.004], [-7.741, -1.912, 18.991], [-5.808, -5.546, 19.098], [-3.872, -9.164, 19.068]]}}, {"contact_face": "(110)", "contact_strains_percent": [-6.6, -6.6], "area_angstrom2": 41.8, "formula": "As10Si50Y14", "electron_barrier_eV": 0.52, "hole_barrier_eV": 0.6, "interface_energy_J_per_m2": 0.98, "k_mesh": [4, 4, 1], "largest_force_eV_per_angstrom": 0.08, "relaxation_settled": true, "thickest_mixed_layer_angstrom": 0.0, "contact_atoms": 24, "contact_atoms_over_3.6_angstrom_from_the_semiconductors": 16, "structure_from_the_learned_potential": {"lattice_angstrom": [[3.846, 5.44, 0.0], [-3.846, 5.44, 0.0], [-0.017, 5.443, 36.713]], "species": ["As", "As", "Y", "Y", "Y", "Y", "Si", "Si", "Si", "Si", "Si", "Si", "Si", "Si", "Si", "Si", "Si", "Si", "Si", "Si", "Si", "Si", "Si", "Si", "Si", "Si", "Si", "Si", "Si", "Si", "Si", "Si", "Si", "Si", "Si", "Si", "Si", "Si", "Si", "Si", "Si", "Si", "Si", "Si", "Si", "Si", "Si", "Si", "Si", "Si", "Si", "Si", "Si", "Si", "Si", "Si", "Y", "Y", "Y", "Y", "As", "As", "Y", "Y", "As", "As", "Y", "Y", "As", "As", "Y", "Y", "As", "As"], "cartesian_positions_angstrom": [[0.008, 10.758, -14.16], [0.007, 5.308, -14.15], [0.005, 2.585, -14.086], [0.006, 8.03, -13.983], [-1.901, 5.305, -12.085], [1.915, 5.305, -12.086], [-1.751, 2.604, -11.663], [1.759, 2.604, -11.663], [0.004, 8.798, -10.912], [0.013, 5.413, -9.754], [1.911, 6.857, -9.614], [-1.876, 6.86, -9.615], [0.014, 10.831, -9.585], [0.006, 4.133, -7.76], [1.902, 2.743, -7.682], [-1.891, 2.743, -7.682], [0.006, 9.5, -7.662], [-1.926, 6.8, -5.773], [1.934, 6.8, -5.773], [-3.843, 5.438, -5.754], [0.004, 5.444, -5.788], [0.0, 9.519, -3.846], [0.0, 4.08, -3.846], [1.923, 2.72, -3.846], [-1.923, 2.72, -3.846], [-1.923, 6.8, -1.923], [1.923, 6.8, -1.923], [-3.846, 5.44, -1.923], [0.0, 5.44, -1.923], [0.0, 9.519, 0.0], [0.0, 4.08, 0.0], [-1.923, 8.159, 0.0], [-1.923, 2.72, 0.0], [-1.923, 6.8, 1.923], [1.923, 6.8, 1.923], [-3.846, 5.44, 1.923], [0.0, 5.44, 1.923], [0.0, 9.519, 3.846], [0.0, 4.08, 3.846], [-1.923, 8.159, 3.846], [-1.923, 2.72, 3.846], [-1.92, 6.794, 5.771], [1.913, 6.794, 5.771], [-3.851, 5.438, 5.792], [-0.004, 5.432, 5.757], [-0.008, 4.046, 7.66], [-1.905, 8.171, 7.683], [1.888, 8.17, 7.683], [-0.007, 9.562, 7.763], [-0.007, 5.373, 9.584], [1.939, 6.838, 9.611], [-1.952, 6.841, 9.614], [-0.007, 10.839, 9.758], [-0.01, 3.362, 10.94], [1.735, 8.04, 11.651], [-1.758, 8.04, 11.656], [-1.949, 5.303, 12.094], [1.93, 5.303, 12.094], [-0.012, 2.592, 13.989], [-0.011, 8.026, 14.09], [-0.009, 10.749, 14.155], [-0.009, 5.321, 14.168], [-1.93, 5.313, 16.247], [1.91, 5.313, 16.247], [-1.948, 8.034, 16.195], [1.929, 8.035, 16.194], [-0.01, 8.032, 18.359], [-0.01, 2.592, 18.358], [-0.009, 10.752, 18.36], [-0.01, 5.315, 18.36], [-1.931, 5.314, 20.472], [1.91, 5.314, 20.471], [-1.948, 8.036, 20.521], [1.93, 8.035, 20.523]]}, "structure_relaxed_in_r2scan": {"lattice_angstrom": [[3.846, 5.44, 0.0], [-3.846, 5.44, 0.0], [-0.017, 5.457, 36.694]], "species": ["As", "As", "Y", "Y", "Y", "Y", "Si", "Si", "Si", "Si", "Si", "Si", "Si", "Si", "Si", "Si", "Si", "Si", "Si", "Si", "Si", "Si", "Si", "Si", "Si", "Si", "Si", "Si", "Si", "Si", "Si", "Si", "Si", "Si", "Si", "Si", "Si", "Si", "Si", "Si", "Si", "Si", "Si", "Si", "Si", "Si", "Si", "Si", "Si", "Si", "Si", "Si", "Si", "Si", "Si", "Si", "Y", "Y", "Y", "Y", "As", "As", "Y", "Y", "As", "As", "Y", "Y", "As", "As", "Y", "Y", "As", "As"], "cartesian_positions_angstrom": [[0.006, 10.743, -14.072], [0.007, 5.278, -14.1], [0.007, 2.572, -14.14], [0.007, 8.01, -14.024], [-1.879, 5.311, -12.037], [1.891, 5.311, -12.036], [-1.738, 2.617, -11.627], [1.755, 2.616, -11.622], [0.009, 8.77, -10.894], [0.004, 5.448, -9.725], [1.906, 6.863, -9.598], [-1.902, 6.858, -9.595], [0.004, 10.806, -9.592], [0.004, 4.154, -7.74], [1.879, 2.743, -7.668], [-1.873, 2.745, -7.668], [0.002, 9.473, -7.673], [-1.933, 6.798, -5.764], [1.938, 6.798, -5.764], [-3.844, 5.427, -5.76], [0.002, 5.452, -5.778], [0.0, 9.519, -3.846], [0.0, 4.08, -3.846], [1.923, 2.72, -3.846], [-1.923, 2.72, -3.846], [-1.923, 6.8, -1.923], [1.923, 6.8, -1.923], [-3.846, 5.44, -1.923], [0.0, 5.44, -1.923], [0.0, 9.519, 0.0], [0.0, 4.08, 0.0], [-1.923, 8.159, 0.0], [-1.923, 2.72, 0.0], [-1.923, 6.8, 1.923], [1.923, 6.8, 1.923], [-3.846, 5.44, 1.923], [0.0, 5.44, 1.923], [0.0, 9.519, 3.846], [0.0, 4.08, 3.846], [-1.923, 8.159, 3.846], [-1.923, 2.72, 3.846], [-1.913, 6.798, 5.766], [1.907, 6.798, 5.766], [-3.85, 5.451, 5.78], [-0.003, 5.425, 5.761], [-0.006, 4.032, 7.674], [-1.882, 8.181, 7.672], [1.87, 8.181, 7.671], [-0.006, 9.592, 7.745], [-0.008, 5.362, 9.595], [1.933, 6.857, 9.602], [-1.948, 6.857, 9.602], [-0.008, 10.884, 9.732], [-0.009, 3.334, 10.908], [1.738, 8.057, 11.629], [-1.756, 8.056, 11.631], [-1.97, 5.312, 12.045], [1.951, 5.312, 12.045], [-0.011, 2.575, 14.028], [-0.01, 8.017, 14.148], [-0.01, 10.723, 14.109], [-0.01, 5.31, 14.081], [-1.932, 5.301, 16.235], [1.912, 5.301, 16.235], [-1.956, 8.02, 16.193], [1.935, 8.02, 16.193], [-0.011, 8.021, 18.351], [-0.011, 2.584, 18.352], [-0.01, 10.741, 18.352], [-0.01, 5.301, 18.352], [-1.932, 5.306, 20.468], [1.911, 5.307, 20.468], [-1.956, 8.026, 20.51], [1.935, 8.026, 20.509]]}}], "notes_on_the_results": {"notes": ["the search could add or remove atoms at the chemical potentials given, as if from a reservoir, and the interface energy includes what that gained; had the two crystals been their only source, with pure elements left over, the same cells would give 1.99 J/m², or less if those elements reacted in turn"]}, "run_times": ["structure search with the learned potential PET-MAD, 4 runs (74 to 188 atoms): 329 to 634 s each on 16 vCPUs (AMD EPYC, Intel Xeon).", "r²SCAN relaxation in our DFT code, 2 runs (74 to 188 atoms): 42 to 194 s each on 16 vCPUs (AMD EPYC, Intel Xeon).", "r²SCAN single point in our DFT code (188 atoms): 537 s on 16 vCPUs (AMD EPYC).", "r²SCAN single point in our DFT code (74 atoms): 80 s on 16 vCPUs (Intel Xeon)."]}